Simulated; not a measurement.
{"formula": "Zr6CrRu5", "space_group": "Immm", "property": "magnetocrystalline anisotropy and orbital moments", "method": {"name": "r²SCAN with spin–orbit coupling, in the projected form, by second variation, summed by tetrahedra", "program": "dft", "known_error": "On 20 ferromagnetic metals in our tests, given their measured structures and orders, it had the measured easy direction for 16 and the anisotropy constant within a factor of two for 10, but another order can reverse its sign. r²SCAN has no unique form for spins that can tilt. On 60 random magnets with small cells, in the DFT code but with smearing, older PAW data and coarser k-meshes, the spin–orbit part in its multicollinear form, which we trust less, differed from the projected form's by a median of 21%, and had the other sign for 6. In the projected form, second variation came within 10% of self-consistent runs for 56 of the 58 of those that had both."}, "notes": ["The anisotropy is for 0 K, and includes the dipolar energy. We haven't tested the orbital moments against measurements.", "An element's sites are numbered as they come in the structure.", "The remaining notes are on the crystal's structure and ground state.", "r²SCAN puts the magnetic metals Cr, Fe and Co too low in energy beside many of their compounds, so one that has been made can seem unstable, most of all where that element is among its competing phases.", "r²SCAN can give a metal moments that are too large, or that the real one lacks, and can choose the wrong order."], "structure": {"cell": {"a": 4.616, "b": 6.543, "c": 13.852}, "sites": [["Zr", "4g", 0, 0.2535, 0], ["Zr", "8l", 0, 0.2478, 0.332], ["Cr", "2b", 0, 0.5, 0.5], ["Ru", "2c", 0.5, 0.5, 0], ["Ru", "4i", 0, 0, 0.1646], ["Ru", "4j", 0.5, 0, 0.3328]], "relaxed_in": "r²SCAN", "starting_structure": "a calculated one from the Alexandria database"}, "values": {"anisotropy_constant_MJ_per_m3": 0.13, "anisotropy_energy_meV_per_magnetic_atom": 0.16, "easy_axis": "c", "hard_axis": "a", "direction_is_clear_of_the_k_point_error": true, "spin_magnetisation_T": 0.11, "orbital_moments_μB": {"spins along c": {"Zr1": -0.009, "Zr2": -0.003, "Cr": -0.026}, "spins along b": {"Zr1": -0.007, "Zr2": -0.004, "Cr": -0.027}}}, "ground_state": {"method": "r²SCAN", "program": "dft", "energy_above_hull_meV_per_atom": 44, "magnetic_order": "ferromagnetic"}, "notes_on_the_results": {"notes": ["Spin–orbit coupling is added to the collinear state by second variation. In r²SCAN the spin moments within atomic spheres are Zr1 −0.10, Zr2 −0.08, Cr 2.63 μB.", "The easiest direction is c. Spins along b cost 0.164 meV per magnetic atom more, and along a, the hardest, 0.200. The barrier between the first two is K = 0.125 MJ/m³, to within about 0.013 from the k-points and how they are summed.", "In meV per magnetic atom, the energy along b less that along c is made of +0.129 from spin–orbit coupling in second variation with smearing, +0.033 from removing the smearing and +0.001 from the dipolar fields between the atoms (without a sample's shape). Half the change in each element's spin–orbit energy is Zr +0.060, Cr +0.015, Ru +0.053. That splits what two elements cause together equally between them, and would add up to the first part if second order were exact.", "Orbital moments are means over a site's atoms, projected on orthogonalised (Löwdin) atomic orbitals, in second variation, and positive where parallel to the atom's spin.", "The anisotropy field 2|K|/M would be 2.98 T and the hardness 3.75, but no field, magnetic hardness or energy product is given as a value where μ₀M is under 0.2 T.", "The dipolar part is summed over the spin density of the run without spin–orbit coupling. It leaves out each atom's field on itself, taking an atom to be all the points that lie nearest to it. With touching spheres as the atoms, it would be +0.002 meV per magnetic atom, in place of +0.001.", "In its projected form, r²SCAN sees the spin density only along the direction that is being tested, so a tilt of the spins away from that direction has no exchange field.", "The finest k-mesh has 1,944 points. The directions' energies are summed on it by tetrahedra, which have no smearing but converge more slowly with the k-mesh. The density, the spin and orbital moments and the elements' shares have a Gaussian smearing of 0.1 eV. The PAW data and the cutoff, of 528 eV, are the defaults of the DFT code."]}, "run_times": {"this_property": ["r²SCAN single point (12 atoms, 243 k-points, spin-polarised): 41 s on 8 vCPUs (Intel Xeon).", "NumPy and SciPy, dipolar sum over the spin density: 8 s on 8 vCPUs (Intel Xeon).", "r²SCAN single point with force-theorem magnetic anisotropy, continued from the converged state (12 atoms, 243 k-points, 1,944-point k-mesh for the non-self-consistent bands, spin-polarised): 5.8 min on 8 vCPUs (Intel Xeon).", "Together these used 53 vCPU-minutes."]}}